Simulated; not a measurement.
{"formula": "C9H11FN2O5", "space_group": "P2_1", "property": "band gap", "method": {"name": "HSE06, without phonons or spin–orbit coupling, but for the values that name the coupling", "program": "dft", "known_error": "In our tests on crystals of molecules or rare-gas atoms, HSE06's gap was 2 to 4.6 eV narrower than our G₀W₀'s and 3.8 narrower than one measured band gap, though 0.3 above one edge of absorption."}, "notes": ["Coordinates of k are in the reciprocal axes of the conventional cell."], "values": {"band_gap_eV": 4.62, "gap_type": "direct", "valence_top_at": "zone-boundary point k = (0.5, 0, 0)", "conduction_bottom_at": "zone-boundary point k = (0.5, 0, 0)", "least_direct_gap_eV": 4.62, "band_gap_with_spin_orbit_eV": 4.62}, "structure": {"cell": {"a": 6.193, "b": 7.239, "c": 10.771, "beta": 93.34}, "sites": [["C", "2a", 0.047, 0, 0.1499], ["C", "2a", 0.0802, 0.6698, 0.1433], ["C", "2a", 0.2082, 0.4273, 0.5659], ["C", "2a", 0.2255, 0.2423, 0.6321], ["C", "2a", 0.2231, 0.027, 0.0843], ["C", "2a", 0.2415, 0.3034, 0.7687], ["C", "2a", 0.3167, 0.7489, 0.6447], ["C", "2a", 0.3313, 0.8714, 0.0369], ["C", "2a", 0.3635, 0.5447, 0.6457], ["H", "2a", 0.0466, 0.6136, 0.8172], ["H", "2a", 0.0874, 0.1519, 0.6099], ["H", "2a", 0.16, 0.7801, 0.6817], ["H", "2a", 0.2443, 0.4204, 0.468], ["H", "2a", 0.2809, 0.164, 0.0649], ["H", "2a", 0.314, 0.7968, 0.5485], ["H", "2a", 0.329, 0.2011, 0.8269], ["H", "2a", 0.3406, 0.5856, 0.0479], ["H", "2a", 0.4535, 0.0548, 0.6511], ["H", "2a", 0.4715, 0.8362, 0.8009], ["H", "2a", 0.472, 0.0222, 0.3828], ["O", "2a", 0.0216, 0.5154, 0.1724], ["O", "2a", 0.3508, 0.4719, 0.7712], ["O", "2a", 0.4243, 0.1675, 0.6008], ["O", "2a", 0.4854, 0.8482, 0.7114], ["O", "2a", 0.4853, 0.8788, 0.9671], ["N", "2a", 0.0284, 0.3285, 0.824], ["N", "2a", 0.2563, 0.7012, 0.0733], ["F", "2a", -0.0043, 0.4935, 0.5737]], "relaxed_in": "r²SCAN+rVV10", "starting_structure": "a measured one from the Crystallography Open Database"}, "ground_state": {"method": "r²SCAN+rVV10", "program": "dft", "energy_above_hull_meV_per_atom": 245, "band_gap_eV": 3.72, "magnetic_order": "none"}, "notes_on_the_results": {"notes": ["Spin–orbit coupling doesn't change the gap in r²SCAN on this structure, and so is taken not to change HSE06's."]}, "run_times": {"this_property": ["HSE06 single point with band energies (56 atoms, 12 k-points, bands at 6 k-points): 16 s on 16 vCPUs (AMD EPYC).", "r²SCAN single point, 2 runs (56 atoms): 11 s (24 k-points) and 14 s (80 k-points) on 16 vCPUs.", "r²SCAN single point with band energies, 3 runs (56 atoms, 24 k-points): from 22 s (bands at 20 k-points) to 50 s (bands at 74 k-points) on 16 vCPUs (Intel Xeon), summing to 1.7 min.", "r²SCAN+SOC single point with band energies (56 atoms, 24 k-points, with a search for the band edges over many further k-points): 1.8 min on 16 vCPUs (AMD EPYC).", "Together these used 68 vCPU-minutes.", "Of these, the runs added for a study of the band edges with spin–orbit coupling (methods run: r²SCAN, r²SCAN+SOC) used 64 vCPU-minutes.", "A calculation may also rest on runs that weren't added for it."]}}